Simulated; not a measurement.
{"formula": "Cu2ZnSnSe4", "space_group": "I-4", "property": "point defect", "of": {"defect": "Pr on Cu's site", "site": ["Cu", "2a", 0, 0, 0]}, "method": {"name": "HSE06 supercell at one k-point, with the atoms relaxed from where r²SCAN left them after a search in PBEsol, and corrected for its size, with r²SCAN's changes of energy in a larger supercell of 96 atoms, with the 4f electrons of Pr held in the core, as many as Pr³⁺ has", "program": "VASP 6.6.1, with our DFT code for the band gap and the permittivities, and pydefect 0.10.1 for the correction", "known_error": "This sort of defect wasn't checked systematically, but donors' levels deeper than 0.1 eV were 0.3 eV from measured ones on average, and anion vacancies' 0.5 eV; any level at which the 4f shell of Pr gains or loses an electron is missing, and so is any charge that needs one; those tests had no larger supercell, no relaxation in the hybrid and no host whose gap r²SCAN closes."}, "notes": ["Only the nearest neighbours are listed, so longer bonds may be left out. An element's sites are numbered in the order in which the structure lists them.", "The values leave out spin–orbit coupling.", "The remaining notes are on the crystal's structure and ground state.", "r²SCAN puts Cu's and Ag's filled d levels too high, so such a compound's gap is typically 0.6 to 1.1 eV too narrow, and can close."], "caution": "Some of these results are doubtful; see the notes after them.", "values": {"host_band_gap_eV": 0.99, "stable_charges": null, "transition_levels": [{"charges": "+2/0", "above_valence_band_eV": null, "below_conduction_band_eV": null}]}, "structure": {"cell": {"a": 5.699, "c": 11.383}, "sites": [["Cu", "2a", 0, 0, 0], ["Cu", "2c", 0, 0.5, 0.25], ["Zn", "2b", 0, 0, 0.5], ["Sn", "2d", 0, 0.5, 0.75], ["Se", "8g", 0.2332, 0.2591, 0.1201]], "relaxed_in": "r²SCAN", "starting_structure": "a calculated one from the Materials Project"}, "ground_state": {"method": "r²SCAN", "program": "our DFT code", "energy_above_hull_meV_per_atom": 6, "magnetic_order": "none"}, "notes_on_the_results": {"notes": ["Charges from +2 to 0 were calculated, in a supercell of 48 atoms whose images lie 10.7 Å apart. There, at one mean-value k-point, away from Γ, VASP relaxed 20 defect structures with PBEsol, and then, with r²SCAN, the best at each charge that the defect held. A relaxation stops, often at its first step in the second functional, once it is predicted to gain under 4 meV more in the first or 8 meV in the second, and that gain is counted. One that runs out of steps may have up to 50 meV left. The size correction (after Kumagai and Oba) uses a static permittivity of 13.8 to 13.9 by axis, from our DFT code's perturbation theory with r²SCAN. That functional gives this crystal a direct gap of only 0.07 eV, so the permittivity is a rough one, from a coarse k-mesh that avoids the points of high symmetry. Each of two sites of Cu had its own search through the charges. The numbers here are for the site Cu1, on which the defect costs least in r²SCAN, to within 0.05 eV, at a charge of 0.", "VASP then relaxed the perfect cell and three of the defect's structures in HSE06, on the same lattice. The perfect cell's atoms moved by up to 0.03 Å, which gained 0.13 eV, and the defect's structures were given the same moves beforehand. The valence-band top is the perfect cell's highest level, moved by r²SCAN's step from its k-point to the true top. The gap of 0.99 eV is HSE06's by our DFT code on r²SCAN's structure, plus the 0.21 eV by which relaxing widened it at the cell's k-point.", "A carrier that is widely spread in r²SCAN isn't shown to be localised in the hybrid. In so small a cell its exchange with itself and the size correction then make its level too deep, so that isn't settled.", "With r²SCAN, VASP also relaxed the states that are stable or nearly so in a larger supercell, of 96 atoms whose images lie 13.4 Å apart, and corrected them likewise. That changed their energies by −0.01 eV at +2, +0.20 eV at +1 and +0.27 eV at 0. HSE06 wasn't run in that cell, and its energies at those charges are given the same changes.", "As the Fermi level rises through the gap, the defect's charge seems to go from +2 to 0. (+2/0) isn't settled, and came out 0.87 eV above the valence-band top and 0.12 eV below the conduction-band bottom. It takes more than one electron at once, but there the charge +1 lies 0.10 eV higher by a hydrogen-like estimate, so near that a negative U isn't shown. No negative state was found to be stable in the gap.", "Counting from the valence-band top, the study from r²SCAN's energies, in HSE06's gap of 0.78 eV on r²SCAN's structure, has (+2/+1) shallow, about 0.023 eV from the conduction-band bottom by a hydrogen-like model; (+1/0) shallow, under 0.01 eV from the conduction-band bottom by a hydrogen-like model.", "At a charge of +2, it has 4 Se at 2.80 Å, where Cu had 4 Se at 2.42 Å. At a charge of 0, it has 5 Se at 2.78 to 2.98 Å, 1 Cu at 3.27 Å and 1 Zn at 3.32 Å, where Cu had 4 Se at 2.42 Å, and lies 1.0 Å off the site, and 2 Se atoms have moved 0.7 to 0.8 Å off their sites.", "The defect's own relaxation in HSE06 gained 0.02 eV at +2, 0.06 eV at +1 and 0.07 eV at 0.", "The 4f electrons of Pr are held in the core, so any band edge, level or trapping that they would bring is left out. No run was made at a negative charge, since the search stops where PBEsol shows no level of the defect's own for more electrons, so such a state isn't ruled out.", "The levels on the other site are only for information, and are from r²SCAN's energies in the first supercell, counted from HSE06's valence-band top. On Cu2 it costs 0.05 eV less in mid-gap, and has (+2/+1) shallow, about 0.023 eV from the conduction-band bottom by a hydrogen-like model; (+1/0) shallow, under 0.01 eV from the conduction-band bottom by a hydrogen-like model."]}, "run_times": {"this_property": ["Our DFT code, r²SCAN single point (8 atoms, 4×4×4 k-mesh): 9 s on 4 vCPUs (AMD EPYC).", "Our DFT code, HSE06 single point with band energies, 2 runs (8 atoms, 75 k-points): 54 s (bands at 1 k-point) and 71 s (bands at 3 k-points) on 16 vCPUs (AMD EPYC).", "Our DFT code, HSE06 single point (8 atoms, 75 k-points): 39 s on 16 vCPUs (AMD EPYC).", "Our DFT code, r²SCAN single point with band energies (8 atoms, 5×5×5 k-mesh, bands at 4 k-points): 10 s on 4 vCPUs (AMD EPYC).", "Our DFT code, r²SCAN DFPT permittivity and Born charges with their ground state (8 atoms, 4×4×4 k-mesh): 3.3 min on 16 vCPUs (AMD EPYC).", "Our DFT code, r²SCAN DFPT Γ-point phonons with their ground state (8 atoms, 4×4×4 k-mesh): 13 min on 16 vCPUs (AMD EPYC).", "pydefect, finite-size charge corrections, 17 runs: 2 to 4 s each on 4 vCPUs, summing to 49 s.", "Its runs, timed or not, include those on the perfect crystal, and the semilocal search for the defect's structures."]}}